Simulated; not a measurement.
{"formula": "TbBi2O4Br", "space_group": "P4/mmm", "property": "point defect", "of": {"defect": "Tb on Bi's site"}, "method": {"name": "r²SCAN supercell at one k-point, searched from several starting structures in PBEsol, corrected for its size, and set against HSE06's band edges, with the 4f electrons of Tb held in the core, as many as Tb³⁺ has", "program": "VASP 6.6.1, with our DFT code for the band edges and the permittivity, and pydefect 0.10.1 for the correction", "known_error": "This sort of defect wasn't checked systematically, but donors' levels deeper than 0.1 eV were 0.4 eV from measured ones on average, and anion vacancies' 0.6 eV; any level at which the 4f shell of Tb gains or loses an electron is missing, and so is any charge that needs one; formation energies were 0.5 eV off for Schottky and Frenkel pairs, nearly all in halides, and a like calculation of neutral oxygen vacancies was 0.8 eV off."}, "notes": ["Charges from +4 to −2 were calculated, in a supercell of 64 atoms whose images lie 11.0 Å apart. There, at one mean-value k-point, away from Γ, VASP relaxed 18 defect structures with PBEsol, and then, with r²SCAN, the best at each charge that the defect held. A relaxation stops, often at its first step in the second functional, once it is predicted to gain under 4 meV more in the first or 8 meV in the second, and that gain is counted. One that runs out of steps may have up to 50 meV left. The size correction (after Kumagai and Oba) uses a static permittivity of 16 to 28 by axis.", "The competing phases have Tb only as trivalent, so a real phase with another valence could raise the defect's least cost.", "A real Tb ion may take a hole itself, and turn tetravalent, so a state or level that has holes on other atoms may not be real.", "Br₂ and O₂ are taken as no richer than at 1000 K and 1 bar, and all else is at 0 K.", "An electron that might trap itself beside it wasn't sought. Only the nearest neighbours are listed, so longer bonds may be left out.", "The remaining notes are on the crystal's structure and ground state.", "Tb is calculated as trivalent, with its 4f electrons held in the core, so their moment and levels are left out. Its PAW file is pslibrary's, regenerated with an added f projector that was set by agreement with VASP.", "Tb's filled 4f level can really lie above the anions' bands, and narrow the gap greatly.", "The gap in r²SCAN is typically 20 to 30% too narrow, by our tests.", "With spin–orbit coupling a gap in r²SCAN is usually too narrow, so it needn't be nearer the real one than the gap without.", "The ground state's values with spin–orbit coupling are our DFT code's without it, plus the changes that VASP finds in r²SCAN, since our DFT code can't add it with our PAW files that hold 4f electrons in the core."], "caution": "Some of these results are doubtful; see the notes after them.", "structure": {"cell": {"a": 3.886, "c": 9.265}, "sites": [["Tb", "1a", 0, 0, 0], ["Bi", "2h", 0.5, 0.5, 0.2683], ["O", "4i", 0, 0.5, 0.1497], ["Br", "1b", 0, 0, 0.5]], "relaxed_in": "r²SCAN", "starting_structure": "a measured one from the Crystallography Open Database"}, "values": {"host_band_gap_eV": 2.27, "stable_charges": [0], "further_charges_may_be_stable": true, "transition_levels": [], "formation_energy_with_fermi_level_at_valence_band_top_eV": {"0": 0.15}, "formation_energy_with_fermi_level_in_mid_gap_eV": 0.15, "growth_for_these_energies": {"favours_the_defect": "most", "chemical_potentials_from_elements_at_0_K_eV": {"Tb": -5.85, "Bi": 0.0}, "in_equilibrium_with": ["solid Tb₃O₄Br (structure by analogy)"]}, "opposite_growth": {"chemical_potentials_from_elements_at_0_K_eV": {"Tb": -7.06, "Bi": 0.0}, "in_equilibrium_with": ["solid Bi₅O₇Br from the Materials Project", "solid Bi₂₄O₃₁Br₁₀ from the Materials Project"], "adds_to_formation_energy_eV": 1.21}}, "ground_state": {"method": "r²SCAN", "program": "our DFT code", "energy_above_hull_meV_per_atom": 0, "magnetic_order_without_4f_moments": "none"}, "notes_on_the_results": {"notes": ["Aligned by the mean electrostatic potential, HSE06's valence-band top lies 0.41 eV below r²SCAN's, and its conduction-band bottom 0.13 eV above r²SCAN's, whose gap is 1.74 eV with the supercell's settings. These values leave out spin–orbit coupling, which narrows the ground state's gap by 0.18 eV. The 4f electrons of Tb are held in the core, so any band edge, level or trapping that they would bring is left out. Unless it is said below, a deep level stays put while those edges move, so its depth changes by that edge's shift.", "At a charge of 0, it has 4 O at 2.24 Å, where Bi had 4 O at 2.23 Å. At a charge of +1 the defect has the localised hole. 60% of its orbital is on one O, with 19% in all on three more O nearby. The first O's bond to Bi, of 2.21 Å, lengthens by 0.07 Å, and its 3 bonds to Tb, of 2.24 to 2.37 Å, lengthen by between 0.04 and 0.21 Å.", "At a charge of +2 it or the atoms near it can rearrange, but the best such structure that was found misses being stable by 0.12 eV where it comes nearest: it has 4 O at 2.20 to 2.22 Å and 3 Br at 3.03 to 3.17 Å, where Bi had 4 O at 2.23 Å, and lies 0.4 Å off the site, and two O have formed a bond of 1.53 Å.", "These further numbers aren't settled. The distortion that traps the hole costs 0.97 eV, so that its light would peak at 1.28 eV.", "At a charge of +1 no opposite charge draws the hole, and the perfect crystal may trap one about as deeply, as it did in about half of our other such cases. So that charge's energy and levels aren't settled. Whether a charge more positive than 0 is stable isn't known, since that turns on an energy that this method can't give.", "These numbers aren't settled, and are only for information. With the Fermi level at the valence-band top, the formation energy came out at 0.25 eV at a charge of +2 and 0.13 eV at +1. A localised carrier's energy is from an orbital of the distorted cell without it, and moves with its band edge from r²SCAN to HSE06. Counted from the valence-band top, the runs put the level (+1/0) at 0.03 eV.", "The remaining notes are on the crystal's structure and ground state.", "The ground state's band edges weren't searched for again with spin–orbit coupling, so its gap with that may be too wide."]}, "run_times": {"this_property": ["Our DFT code, r²SCAN single point, 2 runs (8 atoms): 11 s (72 k-points) and 13 s (256 k-points) on 4 vCPUs (Intel Xeon).", "Our DFT code, HSE06 single point with band energies (8 atoms, 72 k-points, bands at 2 k-points): 33 s on 16 vCPUs (Intel Xeon).", "Our DFT code, r²SCAN single point with band energies (8 atoms, 128 k-points, bands at 4 k-points): 14 s on 4 vCPUs (Intel Xeon).", "Our DFT code, r²SCAN DFPT Γ-point phonons, permittivity and Born charges with their ground state (8 atoms, 100 k-points, 400-point k-mesh for the field's response in a reduced basis, 1,176-point k-mesh for the sum of the electric susceptibility): 80 s on 16 vCPUs (AMD EPYC).", "pydefect, finite-size charge corrections, 22 runs: 1 to 4 s each on 4 vCPUs (AMD EPYC), summing to 45 s.", "Its runs, timed or not, include those on the perfect crystal, and any on an element, but not those behind its hull of competing phases."]}}